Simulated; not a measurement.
{"fragment": "CH3C(O)CC(CH3)O", "formula": "C5H6O2", "face": "NiAl(110)", "about": "Part of a network of reactions for the thermal atomic layer deposition of NiAl on itself. The slab was cut from the crystal at rev-vdW-DF2's lattice (a = 2.881 Å), and is 6.2 Å thick, with its lowest 50% of atoms held and Al and Ni outermost. In rev-vdW-DF2 it had the lowest surface energy of 8 endings of 5 low-index faces that aren't polar, each in its smallest cell, at chemical potentials midway between those of the film's equilibria with its two neighbouring solids. In rev-vdW-DF2's tests of this slab with Cl, CO and an adatom, a finer k-mesh than the energies' moved an energy of adsorption by up to 0.02 eV (1.2%), a wider cell (where the site was the same) by 0.01 eV (1.1%), and more held layers by 0.04 eV (2.9%), where the percentages are of those energies' mean size.", "method": "Plane-wave PAW DFT. rev-vdW-DF2 made the structures and vibrations, from starts that learned potentials proposed, and r²SCAN+rVV10, optB88-vdW and RPBE are single points on those structures. optB88-vdW is close kin to rev-vdW-DF2, so their agreement shows little, and RPBE has no dispersion, so it binds large fragments too weakly. A star marks what is adsorbed. Each fragment is alone in its cell on a clean face, where a film that grows is crowded and rough. Energies are electronic, with no zero-point energy unless they say so. The slab is Al32Ni32, with its lowest 32 atoms held, in a cell of 0.94 nm² by 25 Å, with a dipole correction. Its k-mesh is 2×2 shifted for structures and 3×3 for energies, which are extrapolated from a Gaussian smearing of 0.2 eV. Each energy had a search for lower electronic states. rev-vdW-DF2's also tested for a magnet, and the other methods have spin only where it found one. Free molecules and solids were relaxed in rev-vdW-DF2 too, in cells and meshes of their own, and each method has one cutoff for them and the slab. Atoms count as bonded within 1.22 times the sum of their covalent radii plus 0.1 Å, and hollows of different stacking aren't told apart. Wavenumbers are with the slab held still, so by the reduced mass the stretch of a bond to one of its atoms is too low, by up to about half where that atom is much the lighter.", "search": "The learned potential PET-MAD relaxed 112 starts, which were made by docking it at random sites. It then tried 96 changes to the lowest. Another learned potential relaxed 144 more starts. DFT relaxed 5 of the proposed structures.", "known_errors": ["Against 9 binding energies of H, O and small molecules on Ru, Rh and Ir, derived from measurements, the mean absolute error was 0.33 eV (29% of the mean size) in rev-vdW-DF2, 0.49 (43%) in r²SCAN+rVV10, 0.33 (29%) in optB88-vdW and 0.29 (25%) in RPBE. In rev-vdW-DF2, all of them were too strong. RPBE's error is mostly that of NH₃ and two alkanes, which it binds too weakly or not at all. In rev-vdW-DF2, 7 differences between them of over 0.2 eV (0.61 on average) were 25% off, and 100% had the right sign. So rev-vdW-DF2 missed our pass mark (0.2 eV and 25%, with differences under 50% off and 85% right in sign). Trends between faces are barely tested. No measured case had a halogen, a precursor or a large ligand, or was on Mo or a compound.", "A random 75 early fragments were searched again, about three times as hard and from another seed. In rev-vdW-DF2 that found a state over 0.1 eV lower (3% of a mean formation energy) in 6 of them, by at most 0.8 eV. The larger ones among them had had about 50 to 65 starts on PET-MAD, where later ones have 112."], "formation_energy_eV": {"reaction": "5 CH4(g) + 2 H2O(g) → CH3C(O)CC(CH3)O* + 9 H2(g)", "rev-vdW-DF2": 4.27, "r²SCAN+rVV10": 4.87, "optB88-vdW": 4.02, "RPBE": 6.21, "range": "2.19 eV, 45% of their mean size (0.85 eV without RPBE)", "signs": "agree"}, "in_rev-vdW-DF2": {"bonded": "O to 1 Al (×2); C to 1 Ni", "bonds_to_the_slab_Å": {"O6–Al(s)": [1.84], "C7–Ni(s)": [1.98], "O13–Al(s)": [1.84]}, "own_bonds_Å": {"C1–C5": 1.51, "C5–O6": 1.3, "C5–C7": 1.41, "C7–C8": 1.41, "C8–C9": 1.51, "C8–O13": 1.3}, "bader_charge_e": -1.32, "bader_charges_e": {"C1": 0.02, "C5": 0.69, "O6": -1.32, "C7": -0.26, "C8": 0.68, "C9": 0.02, "O13": -1.32}, "work_function_eV": {"clean": 4.89, "with_it": 3.96}, "d_band_centre_of_the_bonded_atoms_when_clean_eV": -1.53, "largest_move_of_a_slab_atom_Å": 0.14, "poses_and_their_eV_above_it_on_the_structures_mesh": [["O to 1 Al (×2); C to 1 Ni", 0.0], ["O to 1 Al; C to 1 Al and 1 Ni; C to 1 Ni; O to 1 Al and 1 Ni", 0.03], ["C to 1 Ni (×2); O to 1 Al (×2); C to 1 Al and 2 Ni", 0.26]], "structure_Å": "C1 0.00 0.00 4.00; H2 -0.65 0.76 4.45; H3 -0.50 -0.98 4.03; H4 0.91 -0.09 4.62; C5 0.36 0.28 2.57; O6 0.76 -0.79 1.95; C7 0.21 1.50 1.88; C8 0.06 2.73 2.57; C9 0.43 3.01 4.00; H10 0.92 3.99 4.03; H11 1.08 2.26 4.44; H12 -0.49 3.10 4.61; O13 -0.33 3.80 1.94; Al(s) 1.05 -0.88 0.13; Ni(s) 0.22 1.50 -0.10; Al(s) -0.63 3.89 0.13"}, "run_times": ["a search for a fragment's poses with the learned potential PET-MAD (77 atoms): 653 s on 16 vCPUs (AMD EPYC).", "relaxations with a learned potential, and not DFT (77 atoms): 28 s on one shared H100.", "rev-vdW-DF2 relaxation of a slab, 6 runs (64 to 77 atoms): 23 to 265 s each on 16 vCPUs (AMD EPYC).", "rev-vdW-DF2 single point on a slab, with a search for lower electronic states, 4 runs (64 to 77 atoms): 12 to 248 s each on 16 vCPUs (AMD EPYC).", "r²SCAN+rVV10 single point on a slab, with a search for lower electronic states, 2 runs (64 to 77 atoms): 68 to 143 s each on 16 vCPUs (AMD EPYC).", "optB88-vdW single point on a slab, with a search for lower electronic states, 2 runs (64 to 77 atoms): 25 to 61 s each on 16 vCPUs (AMD EPYC).", "RPBE single point on a slab, with a search for lower electronic states, 2 runs (64 to 77 atoms): 17 to 35 s each on 16 vCPUs (AMD EPYC).", "rev-vdW-DF2 force constants of an adsorbate by finite differences in the DFT code, 3 runs (77 atoms): 367 to 483 s each on 16 vCPUs (AMD EPYC)."]}